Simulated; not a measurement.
{"formula": "VCrNi14", "space_group": "P4/mmm", "property": "relaxed structure and formation energy", "method": {"name": "r²SCAN", "program": "dft", "known_error": "On magnetic metals in our tests, it missed measured formation enthalpies by 0.08 eV per atom and volumes by 2% on average. Its competing phases and elements may have used any of our builds. Put on one zero, their energies agreed within 0.13 meV per atom in nine of ten, but about one magnetic run in fifty ended in another state."}, "notes": ["A learned potential took the relaxation's first steps, and DFT finished it. No distortion of lower symmetry was looked for, except any that an order of spins or orbitals brings, so the crystal may be unstable against one.", "The hull is built from a list of measured and predicted phases of these elements, in the same method. Most of those were relaxed by a learned potential and then loosely by DFT, which in a few left the potential's cell as it was.", "In our tests the cohesive energies of 22 transition metals missed by 0.4 eV per atom on average, and a compound carries its elements' errors in proportion.", "The states at the Fermi level are averaged over about 0.1 eV.", "A label such as Ni1 counts that element's sites, in the structure's order.", "The formation energy is relative to bcc V, antiferromagnetic bcc Cr and ferromagnetic fcc Ni.", "Our list of phases has no other structure of this formula, so none was compared.", "r²SCAN puts the magnetic metals Cr, Fe and Co too low in energy beside many of their compounds, so one that has been made can seem unstable, most of all where that element is among its competing phases. In our tests, the formation energies of CoSb, Co₂P, Zr₂Co, HfCo₂, FeGe, FeSi and Cr₃Si lay about 0.1 to 0.2 eV per atom above measured ones, but those of Pt's alloys with Cr or Fe (CrPt₃, FePt, FePt₃ and Fe₃Pt) lay about as far below.", "r²SCAN can give a metal moments that are too large, or that the real one lacks, and can choose the wrong order."], "caution": "Some of these results are doubtful; see the notes after them.", "values": {"formation_energy_eV_per_atom": -0.027, "energy_above_hull_meV_per_atom": 29, "cohesive_energy_eV_per_atom": 4.61, "band_gap_eV": 0.0, "states_at_fermi_level_per_eV_per_atom": 1.27, "unenhanced_sommerfeld_coefficient_mJ_per_K2_per_mol_of_atoms": 3.0, "density_g_per_cm3": 8.94, "volume_Å3_per_atom": 10.73, "magnetic_order": "ferrimagnetic", "kind_of_order_is_decided_in_this_method": false, "net_moment_μB_per_formula_unit": 8.09, "dimensions_of_bonding": 3, "is_polar": false, "nearest_neighbours_Å": {"Ni–Ni": 2.46, "Cr–Ni": 2.48, "V–Ni": 2.48}, "neighbours": {"V": "12 Ni at 2.48 Å [cuboctahedron]", "Cr": "12 Ni (4 at 2.48 and 8 at 2.49 Å) [cuboctahedron]", "Ni1, Ni2 and Ni3": "12 Ni at 2.46 to 2.48 Å [cuboctahedron]", "Ni4": "2 V at 2.48 Å, 2 Cr at 2.48 Å and 8 Ni at 2.48 Å [cuboctahedron]", "Ni5": "10 Ni (1 at 2.46, 5 at 2.47 and 4 at 2.48 Å), 1 V at 2.48 Å and 1 Cr at 2.49 Å [cuboctahedron]"}, "shortest_distances_of_other_pairs_Å": {"V–Cr": 3.5}, "lowest_mixture_of_other_formulas": [{"formula": "Ni", "share_of_atoms": 0.688}, {"formula": "VNi3", "space_group": "I4/mmm", "share_of_atoms": 0.25, "formation_energy_eV_per_atom": -0.223, "structure_is_from": "the Materials Project"}, {"formula": "Cr", "share_of_atoms": 0.062}], "energy_above_that_mixture_meV_per_atom": 29}, "structure": {"cell": {"a": 4.953, "c": 6.998}, "sites": [["V", "1a", 0, 0, 0], ["Cr", "1c", 0.5, 0.5, 0], ["Ni", "1b", 0, 0, 0.5], ["Ni", "1d", 0.5, 0.5, 0.5], ["Ni", "2e", 0, 0.5, 0.5], ["Ni", "2f", 0, 0.5, 0], ["Ni", "8r", 0.2493, 0.2493, 0.2518]], "relaxed_in": "r²SCAN", "before_relaxation": {"source": "a calculated one from the Alexandria database", "space_group": "P4/mmm", "cell": {"a": 5.005, "c": 7.003}, "sites": [["V", "1a", 0, 0, 0], ["Cr", "1c", 0.5, 0.5, 0], ["Ni", "1b", 0, 0, 0.5], ["Ni", "1d", 0.5, 0.5, 0.5], ["Ni", "2e", 0, 0.5, 0.5], ["Ni", "2f", 0, 0.5, 0], ["Ni", "8r", 0.2509, 0.2509, 0.2475]]}}, "notes_on_the_results": {"notes": ["The magnetic order is undecided, since the lowest states are too close to rank with confidence."]}, "run_times": {"relaxation_and_ground_state": ["The learned potential PET-OMat, first guess at the structure, which DFT may not use (16 atoms): 9 s on 4 vCPUs (Intel Xeon).", "r²SCAN single point (16 atoms, 64 k-points, spin-polarised): 2.2 min on 4 vCPUs (Intel Xeon).", "r²SCAN single point, 5 runs (32 atoms, 128 k-points, spin-polarised, light settings): 32 s to 17 min each on 16 vCPUs, summing to 23 min.", "r²SCAN relaxation (16 atoms, 216 k-points, spin-polarised, 5 steps): 31 s on 16 vCPUs (Intel Xeon).", "r²SCAN single point, 4 runs (16 atoms, 256 k-points, light settings): from 10 s to 19 s (spin-polarised) on 4 vCPUs (AMD EPYC), summing to 65 s.", "r²SCAN single point, 3 runs (spin-polarised): from 70 s (16 atoms, 1,200 k-points) to 3.1 min (64 atoms, 64 k-points, light settings) on 16 vCPUs (Intel Xeon), summing to 5.9 min.", "r²SCAN single point with band energies (16 atoms, 1,200 k-points, bands at 144 k-points, spin-polarised): 45 s on 16 vCPUs (AMD EPYC).", "Together these used 8.2 vCPU-hours."]}}